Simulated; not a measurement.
{"property": "local vibrational modes of a defect", "host": "hexagonal La₂O₃", "formula": "La2O3", "defect": "Zr on a site of La paired with an interstitial H", "symbol": "Zr_La–H_i", "charge": "-2", "space_group_of_the_host": "P-3m1", "series": ["Local modes of an interstitial H paired with another defect, in hexagonal La₂O₃", "Local modes of Zr_La–H_i in hexagonal La₂O₃, by charge", "Local modes of Zr_La–H_i(-2) across hosts"], "method": "Every value is calculated by DFT, and not measured, in the plane-wave PAW program VASP 6.6.1, and is in the meta-GGA r²SCAN unless it's under another method's name. The cell has 120 sites, on the lattice of r²SCAN in our DFT code, with one mean-value k-point, a cutoff of 500 eV and the PAW files H_GW, La_GW, O_GW_new and Zr_sv_GW. Its charge has a uniform background, and its forces no correction for that. Each run began with a rough one in PBEsol, from neutral atoms, whose mismatch in charge can set off a BRMIX warning there. The form and spin that it starts from were the lowest at this charge in HSE06, in a search of many sites, shapes and spins in our DFT code, on an earlier build, in which this charge is stable for some Fermi levels. That leaves out states whose carrier spreads into the host's bands. Such a search misses a lower form in about 4% of cases. r²SCAN relaxed that start, and moved the light atom (H#1) by ±0.02 Å along three axes. The other force constants began as the perfect supercell's in r²SCAN, with guessed springs for new bonds. Those that a local mode needs were then calculated, by further moves along it, until at least 95% of it lay along calculated moves. That analysis is by our own code. To compare methods, r²SCAN, the screened hybrid HSE06 and the GGAs PBEsol and RPBE were each set to relax the defect in a cell of 70 sites with one k-point, and to move it there along the highest of those modes, up to three (only the highest of a degenerate set), allowing for a small change in their shape. All keep that one lattice. Each method's own would change its values. There is no dispersion term, spin–orbit coupling, temperature or zero-point expansion of the lattice.", "lab_check": "For modes of H, r²SCAN passed a check against 43 measured lines, mostly stretches, in Si, Ge, III–V and II–VI compounds and oxides. Taking the anharmonic fundamental where one is given, it was 3.3% off on average and 12% at worst, and its changes between defects in one host were 15% off, with the right sign in all 61 that were over 3%. Ten of those stretches have only a harmonic value, which was 5% too high on average. With the same anharmonic shifts, HSE06 was about 4% off (mostly too high), PBEsol 6% (mostly too low) and RPBE 3%. Over both H and heavier atoms, 45 isotope shifts were 4.6% off. Most of the measured lines were read in abstracts, reviews and tables, and no mode in a gap of the host's bands was among them.", "known_error": "Most defects' modes in such crystals differ by under 3% between this cell and a smaller one. But among those for which the smaller was given up, as here, they differed by up to 15%, and no cell larger than this one was tried. Harder PAW files at 950 eV changed 115 defects' modes by 0.5% on average and 7% at most. Moving every atom changed three defects' by at most 0.2%. A mode near a band's edge can count as local in one cell and not in another, and one can be missed if it's weakly localised, above all in a gap, or if it lies mostly on a displaced neighbour. Under 1,000 cm⁻¹ HSE06's values, which come from its forces, are now and then rough. ", "definitions": "A local mode here lies outside the perfect crystal's phonon bands (over 1% above their top, or in a gap and 2.5% clear of them), and has at least 30% of its kinetic energy on the light atoms and their neighbours. The defect's other atoms may have modes of their own, which are given apart, and only where they were calculated and lie over 2% above the bands. The point group is that of the atoms within about 3 Å of the defect, to 0.05 Å. Modes that it makes degenerate are given as one, at their mean, since the cell's shape and its k-points can split them, and can lower the point group too. Wavenumbers are harmonic unless they're called anharmonic, and are for each element's commonest isotope. Whether a mode shows in infrared absorption or Raman scattering isn't calculated. A light atom's force constants and own wavenumbers are with every other atom held, along its three principal axes, and aren't lines of a spectrum. Its quartiles are those of the wavenumbers among which its kinetic energy along that axis is shared once all atoms move. Inside the host's bands these are rough, since they rest mostly on the perfect crystal's force constants, and are no sharp lines. A small v is a vacancy.", "notes": ["In its shape's description a list of an atom's neighbours stops at twelve, so more can lie within its range of lengths.", "A smaller cell, of 70 sites, was tried first and given up. A light atom's bond came out 1.9% off the search's."], "structure_in_r²SCAN": {"shape": "One Zr lies 0.51 Å from a 7-fold site of La, with 5 O at 2.06 to 2.21 Å. One H lies between the sites, with 6 O at 2.53 to 2.75 Å and 6 La at 2.53 to 2.82 Å. Those two atoms are 4.82 Å apart.", "point_group": "C1, but within 0.15 Å of Cs", "atoms_Å": {"H#1": "0.000 0.000 0.000", "O#2": "0.155 -2.298 -1.050", "La#3": "-1.827 1.106 1.361", "O#4": "-1.916 1.258 -1.091", "La#5": "0.056 -2.142 1.380", "O#6": "0.096 2.433 0.810", "O#7": "2.161 -1.125 0.831", "La#8": "-1.724 -1.025 -1.630", "O#9": "-2.177 -1.265 0.921", "La#10": "2.016 1.169 1.398", "O#11": "2.222 1.278 -1.008", "La#12": "0.163 2.294 -1.609", "La#13": "2.080 -1.019 -1.602", "Zr#14": "-4.080 -2.341 1.069"}, "largest_force_left_eV/Å": 0.006}, "electrons_in_r²SCAN": {"net_spin_μB": 0, "least_gap_within_one_spin_at_the_k_point_eV": 0.8, "energies_of_other_net_spins_above_it_unrelaxed_with_70_sites_and_one_k_point_eV": {"2 μB": 0.75}}, "top_of_the_host's_phonon_bands_in_r²SCAN": "552 cm⁻¹, from the force constants of a perfect cell of 120 sites. Those lack the long-range field of the longest longitudinal optical waves, which may lie higher, or in a gap. Without that field a gap among the optical bands can also close, and a mode in it then isn't listed.", "local_modes": [{"r²SCAN_wavenumber_cm⁻¹": 1043, "degeneracy": 1, "lies": "89% above the host's phonon bands", "shares_of_its_kinetic_energy": {"H#1": 0.96}, "moves_for_a_longest_of_1": {"H#1": "0.53 -0.85 -0.01"}, "changes_of_bonds_with_those_moves": {"H#1–O#2": -0.83, "H#1–La#3": 0.76, "H#1–O#4": 0.84, "H#1–La#5": -0.72, "H#1–O#6": 0.81, "H#1–O#7": -0.83, "H#1–La#12": 0.66, "H#1–La#13": -0.7}, "direction_of_H#1's_move": "90° from the c axis", "isotopes_in_r²SCAN": [{"change": "D in place of H at H#1", "wavenumber_cm⁻¹": 755, "shift_cm⁻¹": -288.8, "ratio_of_H's_to_D's": 1.383}], "by_method_with_70_sites_and_one_k_point_cm⁻¹": {"r²SCAN": 1048, "HSE06": 1058, "PBEsol": 1001, "RPBE": 1019}, "methods'_range_as_%_of_their_mean": 5.5}, {"r²SCAN_wavenumber_cm⁻¹": 927, "degeneracy": 1, "lies": "68% above the host's phonon bands", "shares_of_its_kinetic_energy": {"H#1": 0.94}, "moves_for_a_longest_of_1": {"H#1": "-0.80 -0.49 -0.36"}, "changes_of_bonds_with_those_moves": {"H#1–O#2": -0.57, "H#1–La#3": -0.17, "H#1–O#4": -0.53, "H#1–La#5": -0.2, "H#1–O#6": 0.63, "H#1–O#7": 0.59, "H#1–La#8": -0.95, "H#1–O#9": -0.78, "H#1–La#10": 0.98, "H#1–O#11": 0.76, "H#1–La#12": 0.24, "H#1–La#13": 0.21}, "direction_of_H#1's_move": "69° from the c axis", "isotopes_in_r²SCAN": [{"change": "D in place of H at H#1", "wavenumber_cm⁻¹": 682, "shift_cm⁻¹": -245.1, "ratio_of_H's_to_D's": 1.359}], "by_method_with_70_sites_and_one_k_point_cm⁻¹": {"r²SCAN": 940, "HSE06": 942, "PBEsol": 898, "RPBE": 914}, "methods'_range_as_%_of_their_mean": 4.7}, {"r²SCAN_wavenumber_cm⁻¹": 767, "degeneracy": 1, "lies": "39% above the host's phonon bands", "shares_of_its_kinetic_energy": {"H#1": 0.85, "O#11": 0.03, "O#9": 0.02, "O#4": 0.02, "O#2": 0.02}, "moves_for_a_longest_of_1": {"H#1": "-0.30 -0.20 0.93"}, "changes_of_bonds_with_those_moves": {"H#1–O#2": 0.26, "H#1–La#3": -0.63, "H#1–O#4": 0.3, "H#1–La#5": -0.66, "H#1–O#6": -0.1, "H#1–O#7": -0.14, "H#1–La#8": 0.31, "H#1–O#9": -0.7, "H#1–La#10": -0.17, "H#1–O#11": 0.72, "H#1–La#12": 0.71, "H#1–La#13": 0.68}, "direction_of_H#1's_move": "21° from the c axis", "isotopes_in_r²SCAN": [{"change": "D in place of H at H#1", "no_value": "It then mixes with other modes, or no longer counts as local."}], "by_method_with_70_sites_and_one_k_point_cm⁻¹": {"r²SCAN": 755, "HSE06": 765, "PBEsol": 730, "RPBE": 734}, "methods'_range_as_%_of_their_mean": 4.7}], "modes_above_the_bands_on_the_defect's_other_atoms": [{"r²SCAN_wavenumber_cm⁻¹": 589, "atom_with_the_largest_share": "O (42%), 5.7 Å from the nearest light atom, with Zr at 2.06 Å, La at 2.33 Å, La at 2.45 Å, La at 2.48 Å, O at 2.84 Å, O at 2.85 Å and O at 2.89 Å"}], "light_atoms_in_r²SCAN": [{"atom": "H#1", "neighbours_Å": {"O#2": 2.531, "La#3": 2.532, "O#4": 2.538, "La#5": 2.549, "O#6": 2.566, "O#7": 2.574, "La#8": 2.585, "O#9": 2.681, "La#10": 2.718, "O#11": 2.754, "La#12": 2.807, "La#13": 2.816}, "principal_axes": [{"axis": "-0.53 0.85 0.01", "force_constant_eV/Å²": 3.91, "own_wavenumber_cm⁻¹": 1027, "quartiles_cm⁻¹": [1040, 1040, 1040]}, {"axis": "0.80 0.49 0.35", "force_constant_eV/Å²": 3.02, "own_wavenumber_cm⁻¹": 903, "quartiles_cm⁻¹": [930, 930, 930]}, {"axis": "-0.30 -0.19 0.93", "force_constant_eV/Å²": 1.95, "own_wavenumber_cm⁻¹": 725, "quartiles_cm⁻¹": [770, 770, 770]}], "harmonic_zero_point_energy_saved_by_D_meV": 47}], "bonds_by_method_with_70_sites_and_one_k_point_Å": {"mean from H#1 to O#2, O#4, O#6 and O#7": {"r²SCAN": 2.538, "HSE06": 2.534, "PBEsol": 2.53, "RPBE": 2.538}}, "host_crystal": {"primitive_cell_Å": ["3.9352 0.0000 0.0000", "-1.9676 3.4080 0.0000", "0.0000 0.0000 6.1270"], "supercell_matrices": {"120 sites": [[2, 4, 0], [2, -2, 0], [-1, -2, -2]], "70 sites": [[2, -1, 0], [-1, -3, -1], [1, 3, -1]]}}, "run_times": ["r²SCAN relaxation, force constants and local modes, in VASP, in the small cell (71 atoms): 14,693 s on 16 vCPUs (AMD EPYC).", "r²SCAN relaxation, force constants and local modes, in VASP, in the main cell (121 atoms): 29,949 s on 16 vCPUs (AMD EPYC).", "r²SCAN relaxation and displacements, in VASP, in the small cell, begun again by direct minimisation as density mixing had failed (71 atoms): 18,908 s on 16 vCPUs (AMD EPYC).", "HSE06 relaxation and displacements, in VASP, in the small cell (71 atoms): 7,547 s on 32 vCPUs (Intel Xeon).", "PBEsol relaxation and displacements, in VASP, in the small cell (71 atoms): 1,228 s on 16 vCPUs (AMD EPYC).", "RPBE relaxation and displacements, in VASP, in the small cell (71 atoms): 1,704 s on 16 vCPUs (Intel Xeon).", "r²SCAN single point at another spin, in VASP, in the small cell (71 atoms): 544 s on 16 vCPUs (AMD EPYC)."]}